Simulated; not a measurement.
{"formula": "C18H18ClNO", "space_group": "P-1", "property": "electric field gradients and quadrupole couplings", "method": {"name": "r²SCAN+rVV10", "program": "dft", "known_error": "In our tests on 74 crystals, 83 quadrupole couplings of various elements lay typically 10% from the measured ones, and within 25% four times in five, though small ones can be far off."}, "notes": ["The gradients are for atoms at rest. Vzz is the tensor's principal value of largest size. A coupling is the size of eQVzz/h, for the isotope's tabulated quadrupole moment Q (Stone, IAEA, INDC(NDS)-0833, 2021). A site's number counts its element's sites in the structure's order.", "Our tests had no ²H, and no ¹⁴N in a molecule. Where water or a CH₃, NH₃ or NH₄ group turns, a measured coupling is an average, and can be far smaller.", "The remaining notes are on the crystal's structure and ground state.", "In a crystal of molecules, the gap in r²SCAN+rVV10 was typically 35 to 45% narrower than by G₀W₀ in our tests."], "caution": "Some of these results are doubtful; see the notes after them.", "values": {"sites": {"C1": {"Vzz_1e21_V_per_m2": 3.45, "asymmetry": 0.88}, "C2": {"Vzz_1e21_V_per_m2": -0.93, "asymmetry": 0.82}, "C3": {"Vzz_1e21_V_per_m2": 2.62, "asymmetry": 0.18}, "C4": {"Vzz_1e21_V_per_m2": 2.56, "asymmetry": 0.68}, "C5": {"Vzz_1e21_V_per_m2": -0.24, "asymmetry": 0.56}, "C6": {"Vzz_1e21_V_per_m2": 3.02, "asymmetry": 0.17}, "C7": {"Vzz_1e21_V_per_m2": 2.72, "asymmetry": 0.1}, "C8": {"Vzz_1e21_V_per_m2": 4.45, "asymmetry": 0.37}, "C9": {"Vzz_1e21_V_per_m2": -2.76, "asymmetry": 0.14}, "C10": {"Vzz_1e21_V_per_m2": 2.83, "asymmetry": 0.29}, "C11": {"Vzz_1e21_V_per_m2": 2.7, "asymmetry": 0.13}, "C12": {"Vzz_1e21_V_per_m2": 0.93, "asymmetry": 0.49}, "C13": {"Vzz_1e21_V_per_m2": -3.51, "asymmetry": 0.7}, "C14": {"Vzz_1e21_V_per_m2": 2.97, "asymmetry": 0.1}, "C15": {"Vzz_1e21_V_per_m2": 2.53, "asymmetry": 0.18}, "C16": {"Vzz_1e21_V_per_m2": -0.39, "asymmetry": 0.49}, "C17": {"Vzz_1e21_V_per_m2": 3.19, "asymmetry": 0.07}, "C18": {"Vzz_1e21_V_per_m2": 2.78, "asymmetry": 0.12}, "H1": {"Vzz_1e21_V_per_m2": 2.67, "asymmetry": 0.04, "isotope": "2H", "quadrupole_coupling_size_MHz": 0.184, "highest_NQR_line_MHz": 0.14}, "H2": {"Vzz_1e21_V_per_m2": 2.87, "asymmetry": 0.07, "isotope": "2H", "quadrupole_coupling_size_MHz": 0.198, "highest_NQR_line_MHz": 0.152}, "H3": {"Vzz_1e21_V_per_m2": 2.85, "asymmetry": 0.07, "isotope": "2H", "quadrupole_coupling_size_MHz": 0.197, "highest_NQR_line_MHz": 0.151}, "H4": {"Vzz_1e21_V_per_m2": 2.84, "asymmetry": 0.16, "isotope": "2H", "quadrupole_coupling_size_MHz": 0.196, "highest_NQR_line_MHz": 0.155}, "H5": {"Vzz_1e21_V_per_m2": 2.74, "asymmetry": 0.06, "isotope": "2H", "quadrupole_coupling_size_MHz": 0.189, "highest_NQR_line_MHz": 0.145}, "H6": {"Vzz_1e21_V_per_m2": 2.91, "asymmetry": 0.06, "isotope": "2H", "quadrupole_coupling_size_MHz": 0.201, "highest_NQR_line_MHz": 0.154}, "H7": {"Vzz_1e21_V_per_m2": 2.7, "asymmetry": 0.04, "isotope": "2H", "quadrupole_coupling_size_MHz": 0.186, "highest_NQR_line_MHz": 0.142}, "H8": {"Vzz_1e21_V_per_m2": 2.83, "asymmetry": 0.03, "isotope": "2H", "quadrupole_coupling_size_MHz": 0.195, "highest_NQR_line_MHz": 0.148}, "H9": {"Vzz_1e21_V_per_m2": 2.96, "asymmetry": 0.13, "isotope": "2H", "quadrupole_coupling_size_MHz": 0.204, "highest_NQR_line_MHz": 0.16}, "H10": {"Vzz_1e21_V_per_m2": 2.84, "asymmetry": 0.02, "isotope": "2H", "quadrupole_coupling_size_MHz": 0.196, "highest_NQR_line_MHz": 0.148}, "H11": {"Vzz_1e21_V_per_m2": 2.82, "asymmetry": 0.07, "isotope": "2H", "quadrupole_coupling_size_MHz": 0.195, "highest_NQR_line_MHz": 0.15}, "H12": {"Vzz_1e21_V_per_m2": 2.86, "asymmetry": 0.07, "isotope": "2H", "quadrupole_coupling_size_MHz": 0.198, "highest_NQR_line_MHz": 0.152}, "H13": {"Vzz_1e21_V_per_m2": 2.69, "asymmetry": 0.01, "isotope": "2H", "quadrupole_coupling_size_MHz": 0.186, "highest_NQR_line_MHz": 0.14}, "H14": {"Vzz_1e21_V_per_m2": 2.88, "asymmetry": 0.05, "isotope": "2H", "quadrupole_coupling_size_MHz": 0.199, "highest_NQR_line_MHz": 0.152}, "H15": {"Vzz_1e21_V_per_m2": 2.83, "asymmetry": 0.06, "isotope": "2H", "quadrupole_coupling_size_MHz": 0.195, "highest_NQR_line_MHz": 0.15}, "H16": {"Vzz_1e21_V_per_m2": 2.76, "asymmetry": 0.03, "isotope": "2H", "quadrupole_coupling_size_MHz": 0.19, "highest_NQR_line_MHz": 0.144}, "H17": {"Vzz_1e21_V_per_m2": 2.89, "asymmetry": 0.05, "isotope": "2H", "quadrupole_coupling_size_MHz": 0.2, "highest_NQR_line_MHz": 0.152}, "H18": {"Vzz_1e21_V_per_m2": 2.81, "asymmetry": 0.03, "isotope": "2H", "quadrupole_coupling_size_MHz": 0.194, "highest_NQR_line_MHz": 0.147}, "O": {"Vzz_1e21_V_per_m2": -15.4, "asymmetry": 0.16, "isotope": "17O", "quadrupole_coupling_size_MHz": 9.53, "highest_NQR_line_MHz": 2.85}, "N": {"Vzz_1e21_V_per_m2": -6.32, "asymmetry": 0.62, "isotope": "14N", "quadrupole_coupling_size_MHz": 3.12, "highest_NQR_line_MHz": 2.83}, "Cl": {"Vzz_1e21_V_per_m2": 34.6, "asymmetry": 0.14, "Vzz_axis": "towards a neighbouring C", "isotope": "35Cl", "quadrupole_coupling_size_MHz": 68.4, "highest_NQR_line_MHz": 34.3}}}, "structure": {"cell": {"a": 5.7, "b": 10.126, "c": 13.181, "alpha": 77.56, "beta": 86.25, "gamma": 77.4}, "sites": [["C", "2i", 0.0112, 0.2219, 0.4021], ["C", "2i", 0.0311, 0.8647, 0.6715], ["C", "2i", 0.069, 0.0832, 0.1515], ["C", "2i", 0.1246, 0.143, 0.2305], ["C", "2i", 0.1822, 0.1657, 0.4784], ["C", "2i", 0.204, 0.0893, 0.0596], ["C", "2i", 0.2377, 0.5538, 0.7858], ["C", "2i", 0.2367, 0.2373, 0.5527], ["C", "2i", 0.2952, 0.5775, 0.6799], ["C", "2i", 0.2992, 0.5513, 0.2826], ["C", "2i", 0.3198, 0.2077, 0.2159], ["C", "2i", 0.3539, 0.1831, 0.7405], ["C", "2i", 0.3597, 0.5719, 0.1773], ["C", "2i", 0.3963, 0.1559, 0.045], ["C", "2i", 0.4105, 0.4792, 0.8577], ["C", "2i", 0.4292, 0.1622, 0.631], ["C", "2i", 0.4542, 0.2143, 0.1236], ["C", "2i", 0.4733, 0.4764, 0.3538], ["H", "2i", -0.001, 0.9723, 0.6287], ["H", "2i", 0.0841, 0.9662, 0.8385], ["H", "2i", 0.0565, 0.5912, 0.8123], ["H", "2i", 0.0822, 0.5995, 0.5496], ["H", "2i", 0.1196, 0.5923, 0.3094], ["H", "2i", 0.1587, 0.0431, -0.0014], ["H", "2i", 0.2202, 0.8371, 0.6935], ["H", "2i", 0.1857, 0.1492, 0.7643], ["H", "2i", 0.2759, 0.0597, 0.4819], ["H", "2i", 0.3236, 0.2919, 0.7441], ["H", "2i", 0.3647, 0.2557, 0.2761], ["H", "2i", 0.3648, 0.4596, 0.9398], ["H", "2i", 0.408, 0.7968, 0.3935], ["H", "2i", 0.3963, 0.7337, 0.8873], ["H", "2i", 0.4266, 0.4578, 0.4359], ["H", "2i", 0.4743, 0.0522, 0.629], ["H", "2i", 0.4994, 0.1628, 0.9727], ["H", "2i", 0.4917, 0.1242, 0.796], ["O", "2i", 0.1321, 0.3588, 0.5559], ["N", "2i", 0.1198, 0.6492, 0.6051], ["Cl", "2i", 0.1436, 0.6657, 0.0872]], "relaxed_in": "r²SCAN+rVV10", "starting_structure": "a measured one from the Crystallography Open Database"}, "ground_state": {"method": "r²SCAN+rVV10", "program": "dft", "energy_above_hull_meV_per_atom": 192, "magnetic_order": "none"}, "notes_on_the_results": {"notes": ["By Löwdin's projections, Cl's p orbital along the axis of Vzz holds 1.27 electrons, and the two across it 1.94 each on average. These counts move charge from anions to cations, so they compare only between sites with like neighbours, and to about 0.03 electron. In our tests such counts followed large changes of a gradient, but not always those of about 10%.", "Where the asymmetry is near 1, Vzz's sign and axis say little."]}, "run_times": {"this_property": ["r²SCAN+rVV10 single point with electric field gradients (78 atoms, 72 k-points): 23 s on 16 vCPUs (AMD EPYC).", "r²SCAN+rVV10 single point (78 atoms, 72 k-points): 52 s on 16 vCPUs (Intel Xeon).", "Together these used 20 vCPU-minutes."]}}